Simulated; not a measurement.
{"formula": "C3H9NOSi", "space_group": "P2_1/c", "property": "Bader charges", "method": {"name": "r²SCAN+rVV10, with Bader's analysis of the density", "program": "our DFT code", "known_error": "In our tests on over 100 crystals, our DFT code's and VASP's mean charges of an element differed by 0.01 e in the median, and by about 0.3 e at most, in perchlorates, where our DFT code's match a calculation with all the electrons."}, "notes": ["Sites are numbered by element in the order of the structure's list, and are given only where an element's atoms differ by 0.05 e or more.", "A Bader charge is not an oxidation state: in a salt it's usually smaller, and in an alloy it also counts how the atoms share the space.", "Our own script averages the atoms' charges, and gives any maximum of the density on a bond between two like atoms of a non-metal or metalloid to those atoms.", "The remaining notes are on the crystal's structure and ground state.", "In a crystal of molecules, the gap in r²SCAN+rVV10 was typically 35 to 45% narrower than by G₀W₀ in our tests."], "values": {"mean_charges_e": {"N": -0.73, "H": -0.2, "Si": 2.91, "C": 0.21, "O": -1.04}, "charges_of_unlike_sites_e": {"H1": 0.07, "H2": 0.03, "H3": 0.05, "H4": 0.06, "H5": 0.03, "H6": 0.06, "H7": -0.68, "H8": -0.69, "H9": -0.69, "C1": -0.03, "C2": 0.69, "C3": -0.03}, "mean_basin_volumes_Å3": {"N": 14.3, "H": 8.6, "Si": 5.0, "C": 9.4, "O": 14.1}}, "structure": {"cell": {"a": 8.241, "b": 7.24, "c": 9.359, "beta": 93.18}, "sites": [["N", "4e", 0.214, 0.0637, 0.3419], ["H", "4e", 0.0961, 0.7056, 0.691], ["H", "4e", 0.0823, 0.5494, 0.1746], ["H", "4e", 0.1019, 0.6895, 0.0214], ["H", "4e", 0.1602, 0.1342, 0.0792], ["H", "4e", 0.1581, 0.0128, 0.9171], ["H", "4e", 0.3345, 0.1385, 0.9762], ["H", "4e", 0.3573, 0.0777, 0.6883], ["H", "4e", 0.4117, 0.7716, 0.8706], ["H", "4e", 0.4093, 0.6191, 0.6391], ["Si", "4e", 0.4655, 0.607, 0.7915], ["C", "4e", 0.0469, 0.6805, 0.1248], ["C", "4e", 0.1336, 0.1964, 0.3941], ["C", "4e", 0.2026, 0.1388, 0.9705], ["O", "4e", 0.3864, 0.0855, 0.361]], "relaxed_in": "r²SCAN+rVV10", "starting_structure": "a measured one from the Crystallography Open Database"}, "ground_state": {"method": "r²SCAN+rVV10", "program": "our DFT code", "energy_above_hull_meV_per_atom": 436, "magnetic_order": "none"}, "notes_on_the_results": {"notes": ["The remaining notes are on the crystal's structure and ground state.", "Its volume ends 9% smaller than in the measured structure from which it began. The calculation leaves out thermal and zero-point expansion."]}, "run_times": {"this_property": ["Our DFT code, r²SCAN+rVV10 single point with Bader charges (60 atoms, 72 k-points): 23 s on 16 vCPUs (AMD EPYC)."]}}